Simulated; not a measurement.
{"formula": "BiFeO", "space_group": "P2/c", "property": "magnetic moments under pressure", "method": {"name": "r²SCAN+rVV10, from cells of slightly less and more volume with the shape and atoms relaxed, at 0 K", "program": "dft", "known_error": "In our tests of r²SCAN on three strongly magnetic metals, the net moment's fall with pressure was within 12% of the measured one in two of them, but three times too small in YFe₂, and in 29 crystals whose d ln m/d ln V was 1 or more, another meta-GGA found no magnetic order in half, and typically differed by a factor of two in the rest."}, "notes": ["The values leave out spin–orbit coupling.", "The remaining notes are on the crystal's structure and ground state.", "Without a U, r²SCAN+rVV10 can turn an insulating oxide or halide with moments into a metal.", "r²SCAN+rVV10 can give a metal moments that are too large, or that the real one lacks, and can choose the wrong order.", "r²SCAN puts the magnetic metals Cr, Fe and Co too low in energy beside many of their compounds, so this crystal's energy above the hull may be too high."], "caution": "Some of these results are doubtful; see the notes after them.", "values": {"log_moment_slope_with_log_volume": null, "hydrostatic_bulk_modulus_GPa": null}, "structure": {"cell": {"a": 11.429, "b": 3.154, "c": 6.198, "beta": 98.93}, "sites": [["Bi", "4g", 0.1471, 0.0418, 0.0494], ["Fe", "4g", 0.393, 0.2353, 0.5631], ["O", "4g", 0.4114, 0.2508, 0.8796]], "relaxed_in": "r²SCAN+rVV10", "starting_structure": "a calculated one from the Alexandria database"}, "ground_state": {"method": "r²SCAN+rVV10", "program": "dft", "energy_above_hull_meV_per_atom": 233, "magnetic_order": "antiferromagnetic"}, "notes_on_the_results": {"notes": ["Under pressure the structure rearranges, with atoms moving by up to 0.17 Å, so the numbers that follow may be far off, and don't count as results. With 2% less and more volume (steps of 0.02 in ln V), and the shape and atoms relaxed, in the same magnetic order, the pressure changes by +1.34 and −1.18 GPa, which is a bulk modulus of 62.9 GPa. Each 1% of volume changes a by 0.59%, b by 0.14% and c by 0.21%, and the angles too. The integral of the spin density's size, which is 1.31 μB per atom, changes by −0.68% when squeezed and by +1.00% when stretched, so d ln m/d ln V is 0.42.", "Its elastic constants didn't settle whether the structure is mechanically stable, and these results are for it with its symmetry kept.", "The remaining notes are on the crystal's structure and ground state.", "The crystal's relaxation began in space group R-3m with 6 atoms in the primitive cell, and didn't keep that symmetry.", "Against the structure on which the magnetic orders were first compared, the lowest one's relaxation strains the crystal by up to 6.7% and shifts atoms by up to 0.85 Å."]}, "run_times": {"this_property": ["r²SCAN+rVV10 relaxation in a fixed cell, 9 runs (24 atoms, 216 k-points, spin-polarised): from 1.7 min (5 steps) to 3.8 min (6 steps) on 16 vCPUs (AMD EPYC), summing to 22 min."]}}